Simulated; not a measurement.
{"material": "amorphous C₃₅B₃₀N₂₄Si₁₁ at 2.765 g/cm³", "nominal_atomic_percent": {"B": 30.0, "C": 35.0, "N": 24.0, "Si": 11.0}, "how_its_cells_were_made": "Learned potentials (NEPs) cooled 6 melts of about 100 atoms (starting temperature 4200 to 5000 K) at 9.1 to 39 K/ps, at the stated density. Of several coolings of each, the amorphous one of lowest energy was annealed by the learned potential PET-MAD. The amorphous ones were 5 from NEP89. VASP, in r²SCAN+rVV10 without spin, then relaxed each glass's atoms at 0 K. Springs hindered gas molecules from forming while it was hot. The density is an input. So fast a quench leaves far more dangling bonds than a real film has, and the composition may really crystallise or unmix.", "remarks": ["Some of these results are doubtful; see the notes after them."], "cell": "Number 3 of 5. One cell's values scatter about the glass's.", "atoms_in_the_cell": {"B": 30, "C": 35, "N": 24, "Si": 11}, "structure": {"method": "A learned potential's quench, last relaxed in r²SCAN+rVV10 by our DFT code.", "cubic_cell_side_angstrom": 9.415, "positions_angstrom": {"B": [[1.53, 0.66, 8.2], [0.09, 5.58, 5.2], [5.33, 1.73, 4.61], [0.23, 0.88, 4.99], [2.02, 3.87, 3.91], [8.7, 7.81, 0.46], [1.72, 5.8, 1.35], [4.12, 0.2, 4.27], [1.94, 1.52, 2.88], [6.58, 5.04, 9.07], [6.93, 6.2, 4.68], [2.48, 3.74, 1.27], [3.7, 8.93, 8.41], [6.65, 2.89, 7.73], [2.06, 6.42, 3.63], [0.83, 8.53, 3.73], [8.08, 2.67, 5.57], [8.48, 4.63, 7.42], [3.65, 1.49, 0.63], [2.56, 5.08, 7.03], [0.43, 3.71, 4.92], [4.31, 5.39, 0.85], [1.79, 2.78, 6.6], [5.26, 6.12, 2.91], [5.92, 8.48, 3.62], [4.6, 3.61, 6.71], [3.36, 3.46, 5.11], [5.49, 1.24, 8.53], [8.78, 2.08, 2.78], [6.51, 4.7, 6.6]], "C": [[0.25, 4.68, 6.37], [4.4, 2.38, 5.77], [1.72, 7.05, 2.22], [8.76, 4.65, 0.61], [5.75, 2.36, 3.29], [0.32, 5.08, 1.52], [2.95, 0.46, 5.27], [1.94, 3.14, 9.4], [3.61, 1.22, 6.53], [7.23, 5.56, 7.7], [5.85, 3.73, 2.86], [0.98, 5.15, 3.9], [5.62, 0.04, 4.78], [4.55, 0.46, 7.51], [2.71, 2.12, 8.9], [5.37, 3.88, 7.93], [0.93, 8.15, 2.29], [9.2, 4.3, 8.76], [8.55, 3.09, 4.12], [2.75, 3.19, 2.68], [5.04, 5.05, 8.92], [1.41, 4.09, 7.16], [7.12, 4.25, 2.28], [7.39, 4.59, 0.92], [4.11, 0.24, 2.73], [5.46, 9.08, 2.26], [2.45, 1.72, 7.44], [4.83, 4.6, 3.17], [1.75, 1.34, 4.56], [3.65, 3.82, 3.55], [8.22, 4.19, 3.16], [9.4, 4.91, 2.82], [1.04, 3.88, 8.54], [3.15, 0.95, 2.02], [1.79, 2.77, 5.09]], "N": [[7.58, 8.56, 6.9], [7.84, 1.58, 1.7], [5.04, 6.43, 1.59], [9.32, 7.21, 8.73], [8.33, 6.49, 4.98], [3.65, 4.69, 6.11], [2.92, 5.11, 1.09], [4.89, 7.22, 6.58], [8.8, 1.51, 6.04], [4.45, 7.92, 9.1], [5.09, 1.54, 0.44], [6.05, 7.01, 3.81], [9.39, 8.6, 1.41], [6.87, 1.56, 8.15], [0.91, 7.85, 6.36], [3.12, 6.78, 4.57], [9.07, 9.13, 4.38], [7.24, 7.84, 0.22], [7.38, 3.43, 6.61], [2.63, 6.28, 7.78], [0.65, 1.7, 2.22], [2.25, 8.85, 8.49], [0.1, 0.84, 8.65], [6.1, 5.26, 5.32]], "Si": [[2.18, 8.15, 5.16], [8.76, 8.0, 5.62], [9.23, 0.85, 0.99], [4.32, 6.58, 8.08], [1.4, 7.46, 7.96], [4.55, 6.08, 5.33], [5.63, 8.77, 6.45], [8.25, 0.8, 7.5], [6.17, 1.31, 1.87], [7.71, 7.19, 8.1], [5.63, 7.89, 0.91]]}}, "density": {"method": "It's an input.", "g_per_cm3": 2.77}, "pressure": {"method": "The static pressure at that density, in r²SCAN+rVV10 by our DFT code.", "known_error": "It was within 1.5 GPa of VASP's in 19 films. It depends on the quench, and isn't a prediction of a deposited film's stress.", "gpa": 7.3}, "thermal_conductivity": {"method": "Calculated by the harmonic theory of Allen and Feldman, in r²SCAN+rVV10 without spin, by our plane-wave PAW DFT code. That relaxed the cell's atoms again at its volume, to 0.003 eV/Å, and found its force constants by perturbation theory, at 500 eV and the k-point (¼, ¼, ¼). They were interpolated to 4×4×4 wavevectors, with the long-ranged forces of the Born charges. A mode's diffusivity sums its couplings to the others by the heat flux, and we gave that sum's delta function a Gaussian's standard deviation of 2.3 meV, which is four spacings of the lower half of the modes. The modes have Bose–Einstein statistics, and the structure is frozen at every temperature. Anharmonicity, the long free paths of sound waves, any electrons' heat and a film's interfaces are left out.", "known_error": "It failed its check, and can read far too low. For 17 films of silicon nitride, silicon and carbon at room temperature, it gave a median 0.7 of the measured value, and 0.4 to 1.0 for eight in ten. It told them apart no better than one constant does. Hydrogenated silicon came out at a third of the measured value, and a bulk diamond-like carbon at under a tenth. Three carbon films read 0.8 to 1.5 at room temperature, and 0.4 to 0.9 at 100 K.", "cautions": ["Some of these results are doubtful; see the notes after them."], "at_300_k_w_per_m_k": 1.63, "along_x_y_and_z_at_300_k_w_per_m_k": [1.72, 1.35, 1.84], "by_temperature_w_per_m_k": {"100 K": 0.463, "150 K": 0.818, "200 K": 1.14, "250 K": 1.41, "300 K": 1.63, "400 K": 1.95, "500 K": 2.15, "600 K": 2.28}, "notes_on_the_results": {"cautions": ["In this cell, halving or doubling the Gaussian changes the value at 100 K by 24%."]}}, "dielectric_response": {"method": "Perturbation theory in r²SCAN+rVV10 by our DFT code, on a shifted 2×2×2 mesh, with the ions' part from the harmonic modes at Γ. One soft mode can dominate that part in a cell.", "known_error": "These weren't checked against measurements, and defect levels in a quenched cell's gap can inflate them. In 16 cells the electronic constant was a median 7% above that of a method in VASP, and the static one 11%.", "electronic_dielectric_constant": 6.74, "static_dielectric_constant": 10.5, "mean_born_charges_e": {"B": 1.82, "C": -0.87, "N": -2.59, "Si": 3.44}}, "notes_on_the_results": {"remarks": ["1 of the 6 melts ended with crystallites or stacked layers, and is left out."]}, "run_times": ["r²SCAN+rVV10 relaxation, perturbation theory with a field and Allen–Feldman sums in our DFT code (100 atoms): 486 s on 16 vCPUs (AMD EPYC)."]}